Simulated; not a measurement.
{"formula": "Cs3U2O6(PO4)", "space_group": "C2/c", "property": "relaxed structure and formation energy", "method": {"name": "r²SCAN", "program": "dft", "known_error": "On compounds of Pa to Cm in our tests, with or without rVV10, it missed over 50 measured formation enthalpies by 0.07 to 0.08 eV per atom and 147 volumes by 2.2% on average."}, "notes": ["A learned potential took the relaxation's first steps, and DFT finished it. No distortion of lower symmetry was looked for, except any that an order of spins or orbitals brings, so the crystal may be unstable against one.", "The values with spin–orbit coupling rest on a further run, with no atom moved. All the others leave it out. With Pa to Cm we haven't tested the coupling's effect on the formation energy against measurement, and it can differ much between functionals and between programs.", "The hull is built from a list of measured and predicted phases of these elements, in the same method. Most of those were relaxed by a learned potential and then loosely by DFT, which in a few left the potential's cell as it was.", "In our tests the cohesive energies of Th to Cm missed by up to 1 eV per atom.", "A label such as Cs1 counts that element's sites, in the structure's order.", "The formation energy is relative to bcc Cs, α-U, black P (measured enthalpies usually start from red P or else from white P, which lies higher) and O₂ molecules.", "Our list of phases has no other structure of this formula, so none was compared.", "Uranium has no stable isotope, so this crystal is radioactive.", "Where empty 5f levels set the gap, that in r²SCAN can be far narrower than a hybrid functional's, and we haven't tested it against measurement.", "With spin–orbit coupling a gap in r²SCAN is usually too narrow, so it needn't be nearer the real one than the gap without."], "structure": {"cell": {"a": 13.662, "b": 8.174, "c": 12.469, "beta": 114.49}, "sites": [["Cs", "4a", 0, 0, 0], ["Cs", "8f", 0.2027, 0.2117, 0.3179], ["U", "4b", 0, 0.5, 0], ["U", "4c", 0.25, 0.25, 0], ["P", "4e", 0, 0.737, 0.25], ["O", "8f", 0.0422, 0.3683, 0.676], ["O", "8f", 0.0695, 0.3331, 0.4577], ["O", "8f", 0.0936, 0.1546, 0.8334], ["O", "8f", 0.1477, 0.3606, 0.0708], ["O", "8f", 0.2427, 0.057, 0.0735]], "relaxed_in": "r²SCAN", "before_relaxation": {"source": "a calculated one from the Materials Project", "space_group": "C2/c", "cell": {"a": 13.78, "b": 8.281, "c": 12.597, "beta": 114.42}, "sites": [["Cs", "4a", 0, 0, 0], ["Cs", "8f", 0.1996, 0.214, 0.3168], ["U", "4b", 0, 0.5, 0], ["U", "4c", 0.25, 0.25, 0], ["P", "4e", 0, 0.7323, 0.25], ["O", "8f", 0.0417, 0.3728, 0.6756], ["O", "8f", 0.069, 0.3311, 0.4577], ["O", "8f", 0.0944, 0.16, 0.8329], ["O", "8f", 0.147, 0.362, 0.0681], ["O", "8f", 0.24, 0.0563, 0.0721]]}}, "values": {"formation_energy_eV_per_atom": -2.903, "energy_above_hull_meV_per_atom": 0, "cohesive_energy_eV_per_atom": 5.7, "band_gap_eV": 2.51, "gap_is_direct": true, "least_direct_gap_eV": 2.51, "density_g_per_cm3": 5.59, "volume_Å3_per_atom": 19.8, "magnetic_order": "none", "formation_energy_with_spin_orbit_eV_per_atom": -2.924, "band_gap_with_spin_orbit_eV": 2.03, "least_direct_gap_with_spin_orbit_eV": 2.03, "dimensions_of_bonding": 3, "is_polar": false, "nearest_neighbours_Å": {"P–O": 1.54, "U–O": 1.85, "Cs–O": 3.0}, "neighbours": {"Cs1": "8 O at 3.00 to 3.47 Å [2 more O at 3.63 Å]", "Cs2": "9 O at 3.09 to 3.72 Å [3 more O at 4.00 to 4.11 Å]", "U1": "6 O (2 at 1.86, 2 at 2.16 and 2 at 2.29 Å, the nearest two 180° apart) [UO₆ octahedron, uneven bonds]", "U2": "6 O (2 at 1.85, 2 at 2.14 and 2 at 2.41 Å, the nearest two 180° apart) [UO₆ octahedron, uneven bonds, angles 87 to 93°]", "P": "4 O (2 at 1.54 and 2 at 1.55 Å)", "O1": "1 P at 1.54 Å, 1 U at 2.29 Å and 1 Cs at 3.52 Å", "O2": "1 U at 1.86 Å and 3 Cs (1 at 3.00, 1 at 3.16 and 1 at 3.23 Å)", "O3": "1 P at 1.55 Å, 1 U at 2.41 Å and 2 Cs at 3.12 and 3.39 Å", "O4": "2 U at 2.14 and 2.16 Å (136° apart) and 3 Cs (1 at 3.10, 1 at 3.46 and 1 at 3.47 Å)", "O5": "1 U at 1.85 Å and 4 Cs (2 at 3.09, 1 at 3.55 and 1 at 3.72 Å)"}, "shortest_distances_of_other_pairs_Å": {"Cs–P": 3.79, "Cs–U": 3.98, "U–U": 3.98}, "lowest_mixture_of_other_formulas": [{"formula": "Cs2U2O7", "space_group": "Imma", "share_of_atoms": 0.458, "formation_energy_eV_per_atom": -3.038, "structure_is_by_analogy": true}, {"formula": "Cs4UO2(PO4)2", "space_group": "P4_2/nmc", "share_of_atoms": 0.354, "formation_energy_eV_per_atom": -2.673, "structure_is_by_analogy": true}, {"formula": "CsUO2(PO4)", "space_group": "P4/nmm", "share_of_atoms": 0.188, "formation_energy_eV_per_atom": -2.901, "structure_is_from": "our own calculations"}], "energy_above_that_mixture_meV_per_atom": -20}, "notes_on_the_results": {"notes": ["Through its 6 O, each U shares corners with 2 U (U–O–U 136°) and 2 P. Through its 4 O, P shares corners with 4 U. That count leaves out Cs.", "The relaxed crystal is itself among the listed phases, one from the Materials Project, and the Materials Project or the COD lists a sample in its space group.", "No moments survive from a start with parallel spins.", "The band gap is direct, at Γ. The conduction bands are as low at the zone-boundary point k = (0.5, 0.5, −0.5), to within 0.01 eV. Here k is in the reciprocal axes of the conventional cell."]}, "run_times": {"relaxation_and_ground_state": ["The learned potential PET-OMat, first guess at the structure, which DFT may not use (32 atoms): 8 s on 4 vCPUs (Intel Xeon).", "r²SCAN single point, 2 runs (32 atoms): 47 s (75 k-points) and 52 s (18 k-points, spin-polarised) on 16 vCPUs (AMD EPYC).", "r²SCAN single point (32 atoms, 15 k-points): 49 s on 4 vCPUs (AMD EPYC).", "r²SCAN relaxation (32 atoms, 18 k-points, 10 steps): 3.0 min on 16 vCPUs (AMD EPYC).", "r²SCAN single point with band energies, 2 runs (32 atoms, 18 k-points): 42 s (bands at 64 k-points) and 47 s (bands at 50 k-points) on 16 vCPUs (AMD EPYC).", "r²SCAN+SOC single point with band energies, 2 runs (32 atoms, 15 k-points): 3.6 min (bands at 9 k-points) and 49 min (with a search for the band edges over many further k-points) on 16 vCPUs (AMD EPYC).", "Together these used 16 vCPU-hours."]}}